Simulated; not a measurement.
{"formula": "SnS2", "space_group": "Ibam", "property": "Mössbauer parameters", "of": {"nucleus": "119Sn"}, "method": {"name": "r²SCAN+rVV10", "program": "dft", "known_error": "In our tests its isomer shifts missed 27 measured ones by 0.12 mm/s on average, and its splittings were typically a quarter off, and too large for tin(II)."}, "notes": ["The parameters are for atoms at rest. Velocities are for the γ ray of 23.87 keV. The splitting has the sign of eQVzz, for the excited level's tabulated quadrupole moment Q of −132 mb (Stone, IAEA, INDC(NDS)-0833, 2021).", "The isomer shift is against CaSnO₃ or SnO₂, from the density at the nucleus by a straight line that is fitted to the measured shifts of 27 sites. How well it ranks similar crystals hasn't been tested.", "Spin–orbit coupling is left out, which can move the gradients at and beside Sn. In our tests it moved some heavy elements' by next to nothing, and Bi's in Bi₂Se₃ by over half.", "Where the asymmetry is near 1, the signs and Vzz's axis say little.", "The remaining notes are on the crystal's structure and ground state.", "The gap in r²SCAN+rVV10 is typically 20 to 30% too narrow, by our tests."], "caution": "The crystal's structure or ground state is in some doubt; see the notes after the results.", "values": {"sites": {"Sn": {"isomer_shift_mm_per_s": 1.35, "quadrupole_splitting_mm_per_s": 0.61, "Vzz_1e21_V_per_m2": -6.69, "asymmetry": 0.82, "Vzz_axis": "along c"}}}, "structure": {"cell": {"a": 6.323, "b": 8.541, "c": 6.447}, "sites": [["Sn", "4a", 0, 0, 0.25], ["S", "8j", 0.2159, 0.1381, 0]], "relaxed_in": "r²SCAN+rVV10", "starting_structure": "a calculated one from the Open Quantum Materials Database"}, "ground_state": {"method": "r²SCAN+rVV10", "program": "dft", "energy_above_hull_meV_per_atom": 157, "magnetic_order": "none"}, "notes_on_the_results": {"notes": ["By Löwdin's projections, Sn's valence shell holds 1.17 s and 1.91 p electrons, of which the p orbital along the axis of Vzz holds 0.63 electrons, and the two across it 0.64 each on average. These counts move charge from anions to cations, so they compare only between sites with like neighbours, and to about 0.03 electron. In our tests an imbalance of under 0.2 electron followed the gradient poorly. In a few test crystals an s electron was worth about +3.6 mm/s of shift, and a p electron −0.4.", "The remaining notes are on the crystal's structure and ground state.", "The crystal's relaxation moved far from the starting structure.", "The crystal lies 157 meV per atom above another structure of this formula, a measured one (COD 7038079) in space group P-3m1."]}, "run_times": {"this_property": ["r²SCAN+rVV10 single point with electric field gradients (6 atoms, 192 k-points): 16 s on 4 vCPUs (Intel Xeon).", "r²SCAN+rVV10 single point (6 atoms, 192 k-points): 14 s on 4 vCPUs (Intel Xeon).", "Together these used 2.0 vCPU-minutes."]}}